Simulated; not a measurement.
{"formula": "Ta4AlGeC2", "space_group": "P-6m2", "property": "plasma frequency and Fermi velocity", "method": {"name": "r²SCAN", "program": "The DFT code and BoltzTraP2 26.3.1", "known_error": "In our tests on 28 metals, its plasma frequencies missed the measured ones by 13% in the median and were mostly too high, most of all in the magnets Fe and FeSn, at 1.7 and 2.6 times the measured."}, "notes": ["BoltzTraP2 interpolated the bands from 144 irreducible k-points. The sums over the Fermi surface are at 300 K, without spin–orbit coupling. The plasma frequency is Drude's, unscreened. All electrons are taken to have one mean free path λ, which isn't calculated. Correlations that make electrons heavier are left out."], "structure": {"cell": {"a": 3.157, "c": 13.175}, "sites": [["Ta", "2g", 0, 0, 0.3494], ["Ta", "2h", "1/3", "2/3", 0.166], ["Al", "1a", 0, 0, 0], ["Ge", "1d", "1/3", "2/3", 0.5], ["C", "2i", "2/3", "1/3", 0.2574]], "relaxed_in": "r²SCAN", "starting_structure": "a calculated one from the Open Quantum Materials Database"}, "values": {"plasma_frequency_eV": 4.56, "rms_fermi_velocity_1e5_m_per_s": 6.03, "resistivity_times_mean_free_path_1e-16_ohm_m2": 15.4, "lowest_plasma_frequency_eV": 2.07, "highest_plasma_frequency_eV": 5.39, "resistivity_times_mean_free_path_along_best_axis_1e-16_ohm_m2": 11.2, "resistivity_times_mean_free_path_along_worst_axis_1e-16_ohm_m2": 63.3}, "ground_state": {"method": "r²SCAN", "program": "dft", "energy_above_hull_meV_per_atom": 37, "magnetic_order": "none"}, "notes_on_the_results": {"notes": ["The plasma frequency is 5.39 eV in the ab plane and 2.07 along c, with a root mean square of 4.56. On their own k-mesh, these sums have 0.31 states per eV and atom at the Fermi level.", "The resistivity times λ is 11.2 × 10⁻¹⁶ Ω m² in the ab plane and 63.3 along c, with a harmonic mean of 15.4."]}, "run_times": {"this_property": ["r²SCAN single point with band energies, 2 runs (8 atoms, 441 k-points): 18 s (bands at 81 k-points) and 21 s (bands at 144 k-points) on 4 vCPUs (AMD EPYC).", "r²SCAN single point with band energies (8 atoms, 441 k-points, bands at 320 k-points): 13 s on 16 vCPUs (AMD EPYC).", "BoltzTraP2, band interpolation and Boltzmann transport, 2 runs (8 atoms, 5 bands): 6 s (81 irreducible k-points) and 8 s (144 irreducible k-points) on 4 vCPUs (AMD EPYC).", "Together these used 7.0 vCPU-minutes."]}}